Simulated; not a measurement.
{"formula": "LiC5H3O4N2·H2O", "space_group": "P1", "property": "relaxed structure and formation energy", "method": {"name": "r²SCAN+rVV10", "program": "dft", "known_error": "On molecular and organic crystals with hydrogen in our tests, none with a Hubbard U, it put 14 formation energies 0.1 eV per atom below their measured enthalpies, and made volumes 5% too small, on average. Its competing phases and elements may have used one too. Put on one zero, their energies agreed within 0.13 meV per atom in nine of ten, but about one magnetic run in fifty ended in another state."}, "notes": ["The hull is built from a list of measured and predicted phases of these elements, in the same method. Most of those were relaxed by a learned potential and then loosely by DFT, which in a few left the potential's cell as it was.", "The formation energy leaves out zero-point energy, which matters with so much hydrogen, and in our tests those of compounds rich in N–H bonds lay 0.06 to 0.19 eV per atom below their measured enthalpies.", "An organic compound can lie far above the hull and still keep, since its bonds change only over high barriers.", "A label such as C1 counts that element's sites, in the structure's order.", "The formation energy is relative to bcc Li, graphite, O₂ molecules, N₂ molecules and H₂ molecules.", "Our list of phases has no other structure of this formula, so none was compared.", "The gap in r²SCAN+rVV10 is typically 20 to 30% too narrow, by our tests."], "values": {"formation_energy_eV_per_atom": -0.858, "energy_above_hull_meV_per_atom": 84, "cohesive_energy_eV_per_atom": 5.06, "band_gap_eV": 3.24, "gap_is_direct": false, "least_direct_gap_eV": 3.29, "density_g_per_cm3": 1.82, "volume_Å3_per_atom": 9.12, "magnetic_order": "none", "dimensions_of_bonding": 2, "is_polar": true, "nearest_neighbours_Å": {"O–H": 0.98, "N–H": 1.03, "C–H": 1.08, "C–O": 1.23, "C–C": 1.36, "Li–O": 1.88}, "neighbours": {"Li": "4 O (2 at 1.88, 1 at 1.93 and 1 at 1.96 Å) [LiO₄ tetrahedron, angles 98 to 120°]", "C1": "1 O at 1.23 Å and 2 N at 1.36 and 1.37 Å", "C2": "1 O at 1.24 Å, 1 N at 1.38 Å and 1 C at 1.43 Å", "C3": "2 C at 1.36 and 1.52 Å and 1 N at 1.36 Å", "C4": "1 H at 1.08 Å and 2 C at 1.36 and 1.43 Å (C–C–C 119°)", "C5": "2 O at 1.25 and 1.26 Å (127° apart) and 1 C at 1.52 Å", "O1": "1 C at 1.26 Å", "O2, O4 and O5": "1 C at 1.23 to 1.25 Å and 1 Li at 1.88 to 1.93 Å", "O3": "2 H at 0.98 Å (103° apart) and 1 Li at 1.96 Å", "N1 and N2": "1 H at 1.03 to 1.04 Å and 2 C at 1.36 to 1.38 Å (C–N–C 123 to 125°)", "H1": "1 O at 0.98 Å, facing 1 O at 1.70 Å (O–H···O 161°)", "H2 and H4": "1 N at 1.03 to 1.04 Å, facing 1 O at 1.84 to 1.86 Å (N–H···O 160 to 176°)", "H3": "1 O at 0.98 Å, facing 1 O at 1.87 Å (O–H···O 166°)", "H5": "1 C at 1.08 Å"}, "lowest_mixture_of_other_formulas": [{"formula": "NH4HCO3", "space_group": "Pccn", "share_of_atoms": 0.417, "formation_energy_eV_per_atom": -0.965, "structure_is_from": "the Materials Project"}, {"formula": "C3H3O3N3", "space_group": "C2/c", "share_of_atoms": 0.278, "formation_energy_eV_per_atom": -0.711, "structure_is_from": "the Materials Project"}, {"formula": "Li2CO3", "space_group": "C2/c", "share_of_atoms": 0.167, "formation_energy_eV_per_atom": -2.05, "structure_is_from": "the Materials Project"}, {"formula": "C", "share_of_atoms": 0.139}], "energy_above_that_mixture_meV_per_atom": 84}, "measured": ["Measured at 110 K: a = 4.974 Å, b = 5.303 Å, c = 6.755 Å, α = 89.73°, β = 77.28° and γ = 80.40° (Lutz, Acta Crystallographica E, 2001; COD 2200233). The relaxed volume is 4.2% smaller. In the measured cell, the relaxed fractional coordinates put every atom but H within 0.07 Å of its measured place, and every H within 0.28 Å. A measured place of H is often rough, above all where it was found with X-rays, which hardly see H and put it too near the atom that it is bonded to.", "Measured: volume 9.52 Å³/atom (110 K, diffraction)."], "structure": {"cell": {"a": 4.912, "b": 5.221, "c": 6.661, "alpha": 88.79, "beta": 78.18, "gamma": 78.93}, "sites": [["Li", "1a", 0.0007, 0.0003, 0.0029], ["C", "1a", 0.3885, 0.2966, 0.741], ["C", "1a", 0.6463, 0.2141, 0.387], ["C", "1a", 0.7614, 0.5241, 0.6031], ["C", "1a", 0.8115, 0.4026, 0.4173], ["C", "1a", 0.9214, 0.7272, 0.6542], ["O", "1a", 0.1267, 0.7713, 0.5199], ["O", "1a", 0.1964, 0.2592, 0.8818], ["O", "1a", 0.3054, 0.7877, 0.1178], ["O", "1a", 0.6753, 0.0913, 0.2235], ["O", "1a", 0.8339, 0.8317, 0.8277], ["N", "1a", 0.4446, 0.1701, 0.5542], ["N", "1a", 0.5569, 0.4699, 0.7596], ["H", "1a", 0.232, 0.7457, 0.2608], ["H", "1a", 0.3216, 0.0331, 0.5415], ["H", "1a", 0.4466, 0.8915, 0.1306], ["H", "1a", 0.5104, 0.5739, 0.8962], ["H", "1a", 0.9727, 0.4434, 0.2906]], "relaxed_in": "r²SCAN+rVV10", "before_relaxation": {"source": "a measured one from the Crystallography Open Database", "space_group": "P1", "cell": {"a": 4.974, "b": 5.303, "c": 6.755, "alpha": 89.73, "beta": 77.28, "gamma": 80.4}, "sites": [["Li", "1a", 0, 0, 0], ["C", "1a", 0.388, 0.2968, 0.741], ["C", "1a", 0.6486, 0.2131, 0.3895], ["C", "1a", 0.7626, 0.5241, 0.6024], ["C", "1a", 0.8146, 0.4018, 0.4195], ["C", "1a", 0.9217, 0.7269, 0.6543], ["O", "1a", 0.125, 0.7724, 0.5211], ["O", "1a", 0.1964, 0.2586, 0.8801], ["O", "1a", 0.2952, 0.7971, 0.1156], ["O", "1a", 0.6796, 0.0909, 0.2272], ["O", "1a", 0.8338, 0.8296, 0.8278], ["N", "1a", 0.4469, 0.1702, 0.5548], ["N", "1a", 0.5544, 0.4713, 0.7591], ["H", "1a", 0.2254, 0.7745, 0.2321], ["H", "1a", 0.347, 0.0745, 0.528], ["H", "1a", 0.4121, 0.8795, 0.128], ["H", "1a", 0.5283, 0.5525, 0.8624], ["H", "1a", 0.9474, 0.4446, 0.3128]]}}, "notes_on_the_results": {"notes": ["DFT reaches this structure both by itself and after a learned potential has taken the relaxation's first steps. No distortion of lower symmetry was looked for, except any that an order of spins or orbitals brings, so the crystal may be unstable against one.", "The strongest bonds, judged by their lengths, form layers, and the shortest contact between those is O–H at 1.70 Å. Between atoms other than H it is O–O at 2.65 Å.", "No moments survive from a start with parallel spins.", "The band gap is indirect, from a point near k = (0.3, 0.53, −0.2) to the zone-boundary point k = (0, 0.5, 0). The least direct gap lies at the zone-boundary point k = (0, 0.5, 0). Here k is in the reciprocal axes of the conventional cell."]}, "run_times": {"relaxation_and_ground_state": ["r²SCAN+rVV10 single point, 2 runs (18 atoms, 60 k-points, spin-polarised): 8 to 9 s each on 16 vCPUs (AMD EPYC).", "r²SCAN+rVV10 relaxation, 5 runs (18 atoms): from 7 s (60 k-points, 2 steps) to 17 s (60 k-points, 12 steps) on 16 vCPUs (AMD EPYC), summing to 59 s.", "r²SCAN+rVV10 single point with band energies, 2 runs (18 atoms, 60 k-points): 7 s (bands at 45 k-points) and 17 s (bands at 203 k-points) on 16 vCPUs (AMD EPYC).", "Together these used 27 vCPU-minutes."]}}